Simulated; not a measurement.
{"formula": "CaLa2Cu2O6", "space_group": "I4/mmm", "property": "refractive index and optical absorption", "method": {"name": "r²SCAN by independent particles, moved to HSE06's gap, without excitons, local fields, phonons or spin–orbit coupling", "program": "dft", "known_error": "We have no test on magnets, and in our tests on 54 other crystals with direct gaps over 1.2 eV, it missed the refractive index measured below the gap by 3% on average."}, "notes": ["The onsets share the error of HSE06's gap. In our tests on nine magnetic oxides of copper, HSE06's gap was always wider than the measured one, by 1.4 eV on average.", "The remaining notes are on the crystal's structure and ground state.", "r²SCAN can choose the wrong magnetic order, or give one to a crystal that really has none."], "caution": "Some of these results are doubtful; see the notes after them.", "values": {"refractive_index_at_long_wavelengths": 2.29, "electronic_permittivity": 5.27, "refractive_index_at_589_nm": 2.44, "refractive_index_at_589_nm_by_polarisation": {"across c": 2.59, "along c": 2.11}, "birefringence_at_long_wavelengths": 0.344, "birefringence_at_589_nm": 0.489, "abbe_number": 9.7, "onset_of_direct_absorption_at_1_per_μm_eV": 3.46, "onset_above_band_gap_eV": 0.53, "onset_of_direct_absorption_at_10_per_μm_eV": 3.47, "direct_absorption_at_589_nm_per_μm": 0, "efficiency_of_an_ideal_solar_cell_0.5_μm_thick_by_direct_absorption_percent": 1.2}, "structure": {"cell": {"a": 3.804, "c": 19.385}, "sites": [["Ca", "2a", 0, 0, 0], ["La", "4e", 0, 0, 0.1749], ["Cu", "4e", 0, 0, 0.42], ["O", "4e", 0, 0, 0.295], ["O", "8g", 0, 0.5, 0.0818]], "relaxed_in": "r²SCAN", "starting_structure": "a calculated one from the Open Quantum Materials Database"}, "ground_state": {"method": "r²SCAN", "program": "dft", "energy_above_hull_meV_per_atom": 9, "magnetic_order": "antiferromagnetic"}, "notes_on_the_results": {"notes": ["Every transition is moved up by 2.29 eV, which makes the least direct gap 3.46 eV, as in HSE06. The band gap in HSE06 is 2.92 eV, and without phonons nothing is absorbed between the two.", "The transition across r²SCAN's least direct gap is weak: its Kane energy 2|p|²/m is 0.30 eV, as a mean over polarisations (0.45 across c and 0.00 along c). No transition at that point up to 3.0 eV higher has a mean Kane energy of 1 eV. But absorption is strong just above that gap, so the transition across the least direct gap doesn't describe the edge.", "Up to 10 eV, the mean ε₂, smoothed, has peaks of 15 at 3.7 eV, 3.4 at 4.5 eV and 4.2 at 8.2 eV.", "Sunlight (AM1.5G) offers 2.3 mA/cm² above the band gap of 2.92 eV, of which a film 500 nm thick on a mirror, with no reflection at its front, absorbs 0.5. With only the radiative loss of a perfect absorber with that gap, a film's efficiency would be 1.2%. That counts only direct absorption. With so indirect a gap a real film also absorbs with a phonon's help, as silicon does, and could be far more efficient. That is as uncertain as the absorption near the edge.", "The shift exceeds the gap that it corrects, so the strength of the absorption near the edge is uncertain. Where that absorption is strong, the index is uncertain too, even at long wavelengths. In a magnet one shift for all transitions is crude, and those within an ion's own shell, which colour many such crystals, are missing. r²SCAN misplaces the f levels of La, so the transitions from or to them are unreliable.", "The remaining notes are on the crystal's structure and ground state.", "Without a U, the gap in r²SCAN of a compound with moments on an open d shell can be several times too narrow."]}, "run_times": {"this_property": ["HSE06 single point with band energies (22 atoms, 32 k-points, bands at 5 k-points, spin-polarised): 78 min on 16 vCPUs (AMD EPYC).", "r²SCAN single point with independent-particle optics, 2 runs (22 atoms, 128 k-points, spin-polarised): 26 s (1 k-point for the optics, 86 empty bands) and 62 min (121 empty bands) on 16 vCPUs.", "Together these used 37 vCPU-hours."]}}